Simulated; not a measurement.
{"formula": "Sr2MgSn8", "space_group": "P4/mmm", "property": "electric field gradients and quadrupole couplings", "method": {"name": "r²SCAN", "program": "dft", "known_error": "In our tests on 74 crystals, 83 quadrupole couplings of various elements lay typically 10% from the measured ones, and within 25% four times in five, though small ones can be far off."}, "notes": ["The gradients are for atoms at rest. Vzz is the tensor's principal value of largest size. A coupling is the size of eQVzz/h, for the isotope's tabulated quadrupole moment Q (Stone, IAEA, INDC(NDS)-0833, 2021). A site's number counts its element's sites in the structure's order.", "Spin–orbit coupling is left out, which can move the gradients at and beside Sn. In our tests it moved some heavy elements' by next to nothing, and Bi's in Bi₂Se₃ by over half.", "The remaining notes are on the crystal's structure and ground state.", "r²SCAN puts grey tin, the reference for Sn, about 0.1 eV per atom too far below white tin, the metal (against the real difference in Mehl et al., arXiv:2010.07168). So a metal's formation energy can be about 0.1 eV too high for each Sn atom, as our fit to measured intermetallics also finds, with a wide scatter. That changes its energy above the hull only where elemental Sn is a competing phase."], "caution": "Some of these results are doubtful; see the notes after them.", "structure": {"cell": {"a": 4.915, "c": 12.883}, "sites": [["Sr", "2g", 0, 0, 0.3105], ["Mg", "1a", 0, 0, 0], ["Sn", "2e", 0, 0.5, 0.5], ["Sn", "2h", 0.5, 0.5, 0.3224], ["Sn", "4i", 0, 0.5, 0.1271]], "relaxed_in": "r²SCAN", "starting_structure": "a calculated one from the Alexandria database"}, "values": {"sites": {"Sr": {"Vzz_1e21_V_per_m2": null}, "Mg": {"Vzz_1e21_V_per_m2": 0.09, "asymmetry": 0.0, "Vzz_axis": "along c", "isotope": "25Mg", "quadrupole_coupling_size_MHz": 0.415, "highest_NQR_line_MHz": 0.125}, "Sn1": {"Vzz_1e21_V_per_m2": 12.5, "asymmetry": 0.22}, "Sn2": {"Vzz_1e21_V_per_m2": 14.2, "asymmetry": 0.0}, "Sn3": {"Vzz_1e21_V_per_m2": 15.4, "asymmetry": 0.44}}}, "ground_state": {"method": "r²SCAN", "program": "dft", "energy_above_hull_meV_per_atom": 127, "magnetic_order": "none"}, "notes_on_the_results": {"notes": ["In 10²¹ V/m², Vzz comes out as −0.23 (asymmetry 0.00) at Sr. That isn't given as a value, since it changes much with the k-points.", "At Mg, a coarser mesh of k-points changes the gradient by 10%.", "At Sn1, Sn2 and Sn3, a coarser mesh of k-points may change the gradient by up to a quarter, or by 0.04 × 10²¹ V/m² where it is small."]}, "run_times": {"this_property": ["r²SCAN single point with electric field gradients (11 atoms, 588 k-points): 12 s on 16 vCPUs (AMD EPYC).", "r²SCAN single point with electric field gradients (11 atoms, 294 k-points): 18 s on 4 vCPUs (AMD EPYC).", "Together these used 4.4 vCPU-minutes."]}}